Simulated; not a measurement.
{"formula": "Mg2Ir5Si3", "space_group": "Cmc2_1", "property": "electric field gradients and quadrupole couplings", "method": {"name": "r²SCAN", "program": "dft", "known_error": "These runs use's own PAW data, which differ from the ground state's."}, "notes": ["The gradients are for atoms at rest. Vzz is the tensor's principal value of largest size. A coupling is the size of eQVzz/h, for the isotope's tabulated quadrupole moment Q (Stone, IAEA, INDC(NDS)-0833, 2021). A site's number counts its element's sites in the structure's order.", "Spin–orbit coupling is left out, which can move the gradients at and beside Ir. In our tests it moved some heavy elements' by next to nothing, and Bi's in Bi₂Se₃ by over half."], "caution": "Some of these results are doubtful; see the notes after them.", "structure": {"cell": {"a": 3.975, "b": 24.11, "c": 6.02}, "sites": [["Mg", "4a", 0, 0.0155, 0], ["Mg", "4a", 0, 0.3319, 0.0335], ["Ir", "4a", 0, 0.0941, 0.3537], ["Ir", "4a", 0, 0.204, 0.8225], ["Ir", "4a", 0, 0.2061, 0.272], ["Ir", "4a", 0, 0.3705, 0.5365], ["Ir", "4a", 0, 0.4463, 0.1752], ["Si", "4a", 0, 0.1066, 0.7649], ["Si", "4a", 0, 0.2737, 0.5485], ["Si", "4a", 0, 0.4571, 0.7859]], "relaxed_in": "r²SCAN", "starting_structure": "a calculated one from the Alexandria database"}, "values": {"sites": {"Mg1": {"Vzz_1e21_V_per_m2": -0.46, "asymmetry": 0.32, "isotope": "25Mg", "quadrupole_coupling_size_MHz": 2.23, "highest_NQR_line_MHz": 0.655}, "Mg2": {"Vzz_1e21_V_per_m2": -1.53, "asymmetry": 0.4, "isotope": "25Mg", "quadrupole_coupling_size_MHz": 7.37, "highest_NQR_line_MHz": 2.15}, "Ir1": {"Vzz_1e21_V_per_m2": 6.89, "asymmetry": 0.47, "Vzz_axis": "at 70° to its shortest bond (to Si)", "isotope": "191Ir", "quadrupole_coupling_size_MHz": 136, "highest_NQR_line_MHz": 70.4}, "Ir2": {"Vzz_1e21_V_per_m2": 6.63, "asymmetry": 0.02, "Vzz_axis": "at 70° to its shortest bond (to Si)", "isotope": "191Ir", "quadrupole_coupling_size_MHz": 131, "highest_NQR_line_MHz": 65.4}, "Ir3": {"Vzz_1e21_V_per_m2": -3.5, "asymmetry": 0.92, "Vzz_axis": "along b", "isotope": "191Ir", "quadrupole_coupling_size_MHz": 69.1, "highest_NQR_line_MHz": 39.1}, "Ir4": {"Vzz_1e21_V_per_m2": -2.71, "asymmetry": 0.51, "Vzz_axis": "at 49° to its shortest bond (to Si)", "isotope": "191Ir", "quadrupole_coupling_size_MHz": 53.4, "highest_NQR_line_MHz": 27.8}, "Ir5": {"Vzz_1e21_V_per_m2": -11.9, "asymmetry": 0.84, "Vzz_axis": "at 54° to its shortest bond (to Si)", "isotope": "191Ir", "quadrupole_coupling_size_MHz": 236, "highest_NQR_line_MHz": 131}, "Si1": {"Vzz_1e21_V_per_m2": 3.05, "asymmetry": 0.43}, "Si2": {"Vzz_1e21_V_per_m2": -2.18, "asymmetry": 0.64}, "Si3": {"Vzz_1e21_V_per_m2": -2.26, "asymmetry": 0.89}}}, "ground_state": {"method": "r²SCAN", "program": "dft", "energy_above_hull_meV_per_atom": 62, "magnetic_order": "none"}, "notes_on_the_results": {"notes": ["At Ir3, a coarser mesh of k-points changes the gradient by 7%.", "By Löwdin's projections in the DFT code, Ir1's d orbitals hold 8.24 electrons, and dxy + dx²−y² − (dxz + dyz)/2 − dz² is −0.03, with z along the axis of Vzz; Ir2's d orbitals hold 8.22 electrons, and dxy + dx²−y² − (dxz + dyz)/2 − dz² is 0.00, with z along the axis of Vzz; Ir5's d orbitals hold 8.31 electrons, and dxy + dx²−y² − (dxz + dyz)/2 − dz² is −0.03, with z along the axis of Vzz. These counts move charge from anions to cations, so they compare only between sites with like neighbours, and to about 0.03 electron. A positive imbalance makes Vzz more positive, but uneven p orbitals, which aren't counted, often outweigh it.", "The gradient at Ir1, Ir2, Ir3, Ir4 and Ir5 is less sure than the known error says.", "At Mg1, Mg2, Si1, Si2 and Si3, a coarser mesh of k-points may change the gradient by up to a quarter, or by 0.04 × 10²¹ V/m² where it is small.", "Where the asymmetry is near 1, Vzz's sign and axis say little."]}, "run_times": {"this_property": ["r²SCAN single point with electric field gradients (20 atoms, 640 k-points): 2.5 min on 4 vCPUs (Intel Xeon).", "r²SCAN single point with electric field gradients on a coarser k-mesh as a check (20 atoms, 360 k-points): 2.0 min on 4 vCPUs (Intel Xeon).", "r²SCAN single point (20 atoms, 360 k-points): 44 s on 16 vCPUs (AMD EPYC).", "Together these used 30 vCPU-minutes."]}}